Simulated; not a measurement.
{"material": "amorphous SiO₂/largely crystalline HfO₂ with an oxide layer of 75% Li and 25% Ca", "family": "dipole layers between amorphous silica and largely crystalline hafnia", "design": {"dopant": "Li", "codopant": "Ca", "share": 25}, "added_cations_1e14_per_cm2": {"Ca": 1.81, "Li": 5.44}, "method": "Learned potentials made this structure. NEP89 quenched the two films, and PET-MAD relaxed them, and then, with every mass set to 25 u, melted the middle of the stack at 5000 K, held it at 3200 K for 4.5 ps, cooled it to 1400 K in 9 ps and then to 100 K, and relaxed it. r²SCAN at 500 eV (PAW, Γ point, dipole correction) then relaxed it for up to 12 steps, towards 0.12 eV/Å. Atoms tagged 0 stayed where the potentials put them, and those tagged 2 moved as one body. The undoped stacks' and crystalline oxides' values were calculated beforehand in the DFT code, with the same PAW files. A threshold shift is the vacuum step of a blank, which is the same stack with a layer of HfO₂, less this stack's.", "check_against_measurements": "This method missed its check: for six elements, differences between mean shifts were 0.32 V off, where 0.25 was allowed and predicting no change gives 0.44. That supports a large change's direction, and not its size. The other quantities are unchecked. No measured shift was compared for Ca. No measured shift was compared for Li.", "limits": "There is no silicon channel, gate metal or fixed charge, and the layer was put at the interface by hand. The potentials have no explicit long-range electrostatics. PET-MAD's energies favour large dipoles more than r²SCAN's do, so it probably exaggerates differences between layers. The slab's free faces can set its gap. The melt's height is fixed by an assumed volume for each oxide, which the added thickness mostly repeats.", "note": "This is one small glass. Its step scatters from glass to glass by 0.6 to 1.2 V, depending on the layer, so only the mean of many is a prediction. A state's shares are as the DFT code divides it among the atoms, and another division would give other shares.", "zero_of_the_shifts": "The blank only adds HfO₂ to HfO₂, which should shift nothing, yet its vacuum step lies 0.26 ± 0.05 V from that of the stack with no layer, for an unknown cause. So the zero of these shifts is unsure by about that much, and those from the blank were mostly more negative than the measured ones.", "threshold_shift_of_all_cells_V": {"mean": -0.872, "standard_error": 0.086, "cells": 127, "mean_from_the_stack_with_no_layer": -0.613}, "r2SCAN": {"vacuum_step_hafnia_less_silica_eV": -1.925, "slab_gap_eV": 3.215, "highest_filled_state_shares": {"O": 0.94, "Si": 0.04, "Hf": 0.0, "Li": 0.01, "Ca": 0.01}, "lowest_empty_state_shares": {"O": 0.39, "Si": 0.0, "Hf": 0.61, "Li": 0.0, "Ca": 0.0}, "threshold_shift_V": 0.067, "largest_force_left_eV_per_angstrom": 0.075, "dopants": {"Ca": {"effective_coordination_number": 4.83, "oxygen_bond_angstrom": 2.373, "share_of_its_oxygens_on_Si": 0.75, "share_of_its_oxygens_on_Hf": 0.5}, "Li": {"effective_coordination_number": 2.64, "oxygen_bond_angstrom": 1.923, "share_of_its_oxygens_on_Si": 0.77, "share_of_its_oxygens_on_Hf": 0.38}}, "Si_O_Si_bridges": 40, "oxygens_on_one_Si": 15, "O_O_bonds": 0}, "structure_from_the_learned_potentials": {"cell_angstrom": [10.5, 10.5, 28.0], "elements": "O O Si O Si O O O O O Si Si O O O O O O O Si O O Si O O O O O Si O O O O Si O Si O Si O O Si O O O Si O O O Si O Si Si Si Si Si O O O O O O O O O Si Si Si Si O Si O Si Hf O O O Hf Hf O O O O O O Hf Hf O O O O O O O O O O O O O O O Hf Hf O O Hf Hf O O Hf Hf O O O Hf O O Hf Hf Hf O Hf O O O O O Hf O O Hf Hf O Hf O O O O Hf Hf O O Hf Hf Li O Ca O Li O Li O Li Ca Li O Li", "tags": "0001001101111000001110110011010100000101011001001011111111001111100000001122122121212221211112212222221121111222212211221121211222112111121211121111111111111", "positions_angstrom": [[3.497, 2.172, 6.33], [4.709, 10.22, 8.657], [0.591, 2.062, 8.692], [7.324, 2.501, 9.118], [2.102, 1.363, 6.34], [1.678, 7.81, 5.233], [0.57, 2.674, 10.231], [2.395, 6.505, 12.964], [9.574, 1.588, 8.349], [8.408, 0.609, 10.657], [7.361, 4.018, 9.606], [9.747, 7.829, 15.28], [6.579, 4.235, 10.988], [1.025, 2.388, 5.675], [9.637, 4.157, 6.423], [4.038, 8.484, 5.885], [7.383, 0.137, 8.3], [5.687, 0.768, 6.49], [5.803, 0.971, 10.809], [3.257, 5.221, 13.266], [8.214, 7.934, 18.885], [10.448, 8.305, 8.966], [10.463, 4.239, 10.47], [8.927, 4.21, 9.919], [1.365, 6.654, 7.613], [8.922, 6.267, 8.044], [8.941, 6.916, 10.807], [2.46, 8.194, 9.814], [2.509, 8.99, 5.991], [6.556, 5.362, 13.363], [2.26, 10.498, 5.465], [0.84, 10.318, 15.534], [4.19, 7.248, 8.261], [8.236, 1.189, 9.168], [9.948, 6.637, 5.698], [6.011, 10.142, 7.632], [7.526, 5.428, 6.004], [3.994, 8.486, 9.398], [5.747, 3.474, 6.405], [2.386, 3.851, 13.577], [4.978, 2.168, 6.945], [0.736, 7.217, 15.546], [1.547, 9.877, 12.995], [4.911, 2.234, 8.588], [9.001, 5.64, 6.552], [4.29, 4.913, 12.023], [5.216, 6.1, 6.365], [1.629, 1.094, 7.889], [8.593, 1.839, 13.892], [0.963, 3.523, 8.052], [5.683, 8.229, 11.967], [9.692, 6.81, 9.436], [4.565, 1.146, 9.776], [0.359, 10.152, 14.007], [5.842, 5.331, 11.921], [4.731, 8.786, 10.734], [4.9, 8.072, 13.323], [6.891, 9.327, 11.962], [6.573, 4.87, 8.458], [2.074, 9.091, 7.543], [6.107, 6.803, 11.29], [0.46, 5.686, 9.767], [9.968, 1.015, 13.61], [3.154, 1.047, 10.386], [7.097, 0.39, 11.628], [6.244, 4.941, 6.851], [4.938, 7.596, 6.893], [1.471, 7.997, 8.538], [6.199, 8.6, 7.165], [1.042, 6.544, 6.014], [1.518, 5.007, 5.73], [0.704, 3.779, 6.45], [9.781, 9.28, 18.563], [6.376, 10.265, 16.97], [6.346, 6.519, 20.952], [9.846, 3.996, 20.762], [6.47, 3.994, 18.564], [8.096, 5.403, 21.244], [8.092, 9.283, 22.698], [6.157, 7.456, 17.452], [6.346, 3.994, 20.76], [8.357, 2.882, 18.296], [2.846, 6.518, 20.954], [8.594, 6.677, 15.118], [4.595, 5.404, 21.244], [1.094, 0.156, 21.23], [8.099, 6.844, 22.764], [9.775, 0.531, 17.431], [9.845, 1.275, 20.944], [9.773, 8.882, 14.06], [8.033, 5.271, 19.119], [8.712, 3.421, 13.722], [4.593, 4.806, 18.983], [4.593, 9.284, 22.702], [4.596, 6.843, 22.767], [1.204, 5.255, 19.147], [6.343, 9.247, 20.749], [4.594, 4.03, 22.713], [9.846, 6.521, 20.942], [4.593, 1.588, 22.759], [9.846, 9.25, 20.747], [6.346, 7.993, 22.335], [3.065, 3.451, 15.425], [2.956, 10.308, 17.001], [2.846, 9.244, 20.748], [8.016, 6.586, 17.247], [9.889, 4.112, 18.667], [4.639, 2.158, 15.363], [7.967, 10.464, 19.095], [1.094, 5.404, 21.243], [9.846, 7.991, 22.329], [1.096, 4.03, 22.715], [1.095, 1.587, 22.761], [0.857, 2.785, 18.396], [2.846, 7.993, 22.335], [2.844, 1.27, 20.943], [9.203, 8.412, 16.728], [4.663, 0.939, 16.961], [9.845, 2.737, 22.342], [6.345, 2.736, 22.341], [0.125, 4.57, 12.016], [1.233, 1.094, 17.001], [8.094, 4.029, 22.717], [9.914, 5.558, 17.307], [2.844, 3.994, 20.759], [4.612, 10.07, 19.022], [1.359, 2.492, 15.619], [4.594, 0.154, 21.228], [1.09, 6.842, 22.764], [6.345, 1.271, 20.946], [7.894, 1.188, 17.326], [2.683, 3.836, 18.682], [8.095, 1.588, 22.763], [2.727, 9.111, 18.612], [1.16, 10.453, 19.06], [2.574, 4.825, 16.916], [0.858, 8.015, 18.5], [1.094, 9.282, 22.701], [1.365, 6.493, 17.256], [8.095, 0.157, 21.229], [6.743, 4.918, 16.824], [5.996, 2.162, 17.903], [6.456, 9.026, 18.618], [2.845, 2.736, 22.338], [0.513, 3.348, 13.428], [7.365, 1.254, 12.959], [8.771, 5.672, 12.835], [7.963, 1.684, 15.416], [2.858, 8.309, 13.27], [3.238, 2.272, 17.604], [1.153, 6.237, 11.67], [3.163, 7.411, 17.707], [4.636, 6.298, 17.441], [6.538, 3.706, 14.836], [2.064, 0.494, 11.673], [4.163, 5.157, 14.684], [5.449, 6.664, 14.399]]}, "structure_after_r2SCAN": {"cell_angstrom": [10.5, 10.5, 28.0], "elements": "O O Si O Si O O O O O Si Si O O O O O O O Si O O Si O O O O O Si O O O O Si O Si O Si O O Si O O O Si O O O Si O Si Si Si Si Si O O O O O O O O O Si Si Si Si O Si O Si Hf O O O Hf Hf O O O O O O Hf Hf O O O O O O O O O O O O O O O Hf Hf O O Hf Hf O O Hf Hf O O O Hf O O Hf Hf Hf O Hf O O O O O Hf O O Hf Hf O Hf O O O O Hf Hf O O Hf Hf Li O Ca O Li O Li O Li Ca Li O Li", "tags": "0001001101111000001110110011010100000101011001001011111111001111100000001122122121212221211112212222221121111222212211221121211222112111121211121111111111111", "positions_angstrom": [[3.497, 2.172, 6.33], [4.709, 10.22, 8.657], [0.591, 2.062, 8.692], [7.319, 2.497, 9.137], [2.102, 1.363, 6.34], [1.678, 7.81, 5.233], [0.534, 2.688, 10.233], [2.253, 6.562, 12.906], [9.574, 1.588, 8.349], [8.395, 0.598, 10.658], [7.316, 4.013, 9.623], [9.73, 7.869, 15.285], [6.482, 4.228, 10.98], [1.025, 2.388, 5.675], [9.637, 4.157, 6.423], [4.038, 8.484, 5.885], [7.383, 0.137, 8.3], [5.687, 0.768, 6.49], [5.787, 0.962, 10.81], [3.136, 5.296, 13.225], [8.2, 7.975, 18.878], [10.448, 8.305, 8.966], [10.416, 4.246, 10.482], [8.869, 4.234, 9.971], [1.365, 6.654, 7.613], [8.922, 6.267, 8.044], [8.978, 6.95, 10.823], [2.463, 8.198, 9.813], [2.509, 8.99, 5.991], [6.478, 5.301, 13.396], [2.26, 10.498, 5.465], [0.82, 10.371, 15.518], [4.19, 7.248, 8.261], [8.236, 1.189, 9.168], [9.948, 6.637, 5.698], [6.011, 10.142, 7.632], [7.526, 5.428, 6.004], [3.99, 8.492, 9.379], [5.747, 3.474, 6.405], [2.316, 3.891, 13.537], [4.978, 2.168, 6.945], [0.714, 7.253, 15.567], [1.526, 9.94, 12.968], [4.911, 2.234, 8.588], [9.001, 5.64, 6.552], [4.211, 5.024, 12.004], [5.216, 6.1, 6.365], [1.629, 1.094, 7.889], [8.57, 1.86, 13.893], [0.963, 3.523, 8.052], [5.687, 8.237, 11.977], [9.689, 6.817, 9.428], [4.556, 1.147, 9.768], [0.342, 10.185, 13.991], [5.788, 5.332, 11.942], [4.785, 8.732, 10.691], [4.839, 8.083, 13.297], [6.869, 9.359, 12.026], [6.573, 4.87, 8.458], [2.074, 9.091, 7.543], [6.197, 6.804, 11.373], [0.43, 5.67, 9.755], [9.934, 1.035, 13.598], [3.145, 1.065, 10.38], [7.083, 0.407, 11.632], [6.244, 4.941, 6.851], [4.938, 7.596, 6.893], [1.471, 7.997, 8.538], [6.199, 8.6, 7.165], [1.042, 6.544, 6.014], [1.518, 5.007, 5.73], [0.704, 3.779, 6.45], [9.766, 9.322, 18.56], [6.345, 10.309, 16.981], [6.326, 6.529, 20.958], [9.826, 4.006, 20.768], [6.453, 4.03, 18.566], [8.075, 5.414, 21.25], [8.071, 9.293, 22.704], [6.132, 7.489, 17.478], [6.326, 4.005, 20.766], [8.332, 2.923, 18.286], [2.825, 6.528, 20.96], [8.57, 6.721, 15.129], [4.575, 5.415, 21.25], [1.074, 0.166, 21.236], [8.078, 6.854, 22.77], [9.76, 0.581, 17.443], [9.824, 1.286, 20.95], [9.769, 8.905, 14.051], [8.014, 5.306, 19.128], [8.716, 3.445, 13.757], [4.573, 4.846, 19.002], [4.573, 9.294, 22.708], [4.575, 6.853, 22.773], [1.18, 5.292, 19.155], [6.322, 9.257, 20.755], [4.573, 4.04, 22.719], [9.825, 6.532, 20.948], [4.573, 1.598, 22.765], [9.825, 9.26, 20.753], [6.326, 8.004, 22.341], [3.016, 3.525, 15.386], [2.943, 10.352, 17.004], [2.825, 9.255, 20.754], [7.999, 6.63, 17.254], [9.868, 4.142, 18.669], [4.6, 2.232, 15.343], [7.945, 10.499, 19.097], [1.074, 5.414, 21.249], [9.825, 8.002, 22.335], [1.076, 4.04, 22.721], [1.074, 1.598, 22.767], [0.839, 2.83, 18.389], [2.825, 8.003, 22.341], [2.824, 1.281, 20.949], [9.186, 8.468, 16.725], [4.638, 0.996, 16.919], [9.825, 2.748, 22.348], [6.324, 2.747, 22.346], [0.054, 4.605, 12.025], [1.212, 1.135, 16.991], [8.073, 4.04, 22.723], [9.89, 5.588, 17.315], [2.823, 4.004, 20.765], [4.59, 10.101, 19.047], [1.323, 2.558, 15.633], [4.573, 0.165, 21.234], [1.07, 6.853, 22.77], [6.324, 1.281, 20.952], [7.873, 1.219, 17.333], [2.665, 3.872, 18.675], [8.074, 1.598, 22.769], [2.713, 9.16, 18.612], [1.142, 10.489, 19.072], [2.552, 4.866, 16.922], [0.836, 8.063, 18.494], [1.073, 9.293, 22.707], [1.342, 6.533, 17.278], [8.074, 0.168, 21.235], [6.711, 4.959, 16.836], [5.972, 2.216, 17.868], [6.427, 9.07, 18.619], [2.825, 2.747, 22.344], [0.409, 3.425, 13.463], [7.341, 1.31, 12.944], [8.692, 5.717, 12.813], [7.935, 1.696, 15.416], [2.78, 8.368, 13.173], [3.231, 2.31, 17.612], [0.98, 6.321, 11.634], [3.143, 7.446, 17.742], [4.615, 6.342, 17.48], [6.554, 3.694, 14.887], [2.028, 0.639, 11.698], [4.013, 5.265, 14.658], [5.349, 6.673, 14.401]]}, "run_times": ["melt and quench of 2 cells with the learned potential PET-MAD, 64 runs (157 atoms): 1,968 to 5,883 s each on 4 vCPUs (AMD EPYC, Intel Xeon).", "r²SCAN relaxation, 127 runs (157 atoms): 94 to 970 s each on 16 vCPUs (AMD EPYC, Intel Xeon).", "HSE06 single point, 4 runs (157 atoms): 369 to 795 s each on 16 vCPUs (AMD EPYC, Intel Xeon)."]}